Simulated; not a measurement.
{"formula": "SrB4O7", "space_group": "Pmn2_1", "property": "Seebeck coefficient against doping and temperature", "of": {"carriers": "holes"}, "method": {"name": "Boltzmann equation at a constant relaxation time, on HSE06's bands with spin–orbit coupling, as our own script fitted them to its levels and r²SCAN's", "program": "The DFT code and BoltzTraP2 26.3.1", "known_error": "In our only tests with gaps over 1 eV in r²SCAN, on three oxides and TiCoSb, whose gaps reach 2.2 eV, it fell short of all 14 measured coefficients, typically by a third. Our checks add no k-points between the lines that a note describes, so a value can occasionally be off by several times what they show, above all where many bands cross near an edge, as in a supercell."}, "notes": ["Each mass is that of one parabolic band with as many holes and the same conductivity or Seebeck coefficient.", "The values without an axis are for grains of all orientations side by side.", "While one sign of carrier conducts, the coefficient depends on how the relaxation time changes with energy, and not on its length. The second set of values has scattering in proportion to the density of states, which in doped crystals missed measurements by more, nearly always falling short, and sometimes had the wrong sign.", "Doping only moves the Fermi level in the static crystal's bands, which is crude at 10²¹ per cm³. Phonon drag and polarons are left out, and whether the crystal can be so doped or so heated isn't calculated.", "The remaining notes are on the crystal's structure and ground state.", "The gap in r²SCAN is typically 20 to 30% too narrow, by our tests."], "caution": "Some of these results are doubtful; see the notes after them.", "structure": {"cell": {"a": 10.719, "b": 4.429, "c": 4.238}, "sites": [["Sr", "2a", 0, 0.2117, 0], ["B", "4b", 0.1217, 0.674, 0.4707], ["B", "4b", 0.249, 0.8218, 0.9954], ["O", "2a", 0, 0.7722, 0.5766], ["O", "4b", 0.1355, 0.7266, 0.1346], ["O", "4b", 0.1414, 0.357, 0.5421], ["O", "4b", 0.2223, 0.868, 0.6383]], "relaxed_in": "r²SCAN", "starting_structure": "a measured one from the Crystallography Open Database"}, "values": {"net_doping_per_cm3": [1e+18, 1e+19, 1e+20, 1e+21], "seebeck_coefficient_microvolt_per_K": {"300 K": [755, 557, 359, 165], "600 K": [815, 617, 418, 220], "900 K": [846, 648, 450, 251]}, "seebeck_coefficient_with_scattering_by_density_of_states_microvolt_per_K": {"300 K": [732, 534, 336, 142], "600 K": [798, 600, 401, 205], "900 K": [832, 633, 435, 237]}, "seebeck_coefficient_by_axis_microvolt_per_K": {"a": {"300 K": [null, null, null, null], "600 K": [829, 630, 432, 234], "900 K": [864, 665, 467, 269]}, "b": {"300 K": [723, 524, 326, 126], "600 K": [785, 587, 389, 193], "900 K": [838, 640, 442, 248]}, "c": {"300 K": [760, 562, 364, 171], "600 K": [818, 619, 421, 222], "900 K": [844, 645, 447, 247]}}, "conductivity_over_relaxation_time_1e18_per_ohm_m_s": {"300 K": [0.0056, 0.056, 0.56, 5.4], "600 K": [0.0047, 0.047, 0.47, 4.5], "900 K": [0.004, 0.04, 0.4, 3.8]}, "conductivity_over_relaxation_time_by_axis_1e18_per_ohm_m_s": {"a": {"300 K": [null, null, null, null], "600 K": [0.0023, 0.023, 0.23, 2.2], "900 K": [0.0021, 0.021, 0.21, 2.0]}, "b": {"300 K": [0.003, 0.03, 0.3, 2.5], "600 K": [0.0019, 0.019, 0.19, 1.7], "900 K": [0.0015, 0.015, 0.15, 1.4]}, "c": {"300 K": [0.011, 0.11, 1.1, 11], "600 K": [0.01, 0.1, 1.0, 9.7], "900 K": [0.0084, 0.084, 0.84, 8.1]}}, "fermi_level_below_the_valence_band_top_eV": {"300 K": [-0.17, -0.11, -0.05, 0.02], "600 K": [-0.39, -0.27, -0.15, -0.02], "900 K": [-0.62, -0.45, -0.27, -0.08]}, "conductivity_mass_in_electron_masses": {"300 K": [5.0, 5.0, 5.0, 5.2], "600 K": [6.0, 6.0, 6.0, 6.2], "900 K": [7.1, 7.1, 7.1, 7.3]}, "seebeck_mass_in_electron_masses": {"300 K": [7.6, 7.6, 7.5, 7.0], "600 K": [6.0, 6.0, 6.0, 5.7], "900 K": [5.1, 5.1, 5.1, 4.9]}, "highest_power_factor_over_relaxation_time_1e10_W_per_m_K2_s": {"300 K": 15, "600 K": 22, "900 K": 24}, "doping_at_that_power_factor_per_cm3": {"300 K": 1e+21, "600 K": 1e+21, "900 K": 1e+21}, "seebeck_coefficient_at_that_power_factor_microvolt_per_K": {"300 K": 168, "600 K": 220, "900 K": 251}, "gap_of_these_bands_eV": 9.22}, "ground_state": {"method": "r²SCAN", "program": "dft", "energy_above_hull_meV_per_atom": 0, "magnetic_order": "none"}, "notes_on_the_results": {"notes": ["The bands are r²SCAN's, corrected by a fit to HSE06's own levels at 38 k-points. Near the edges the fit misses a point that is left out of it by about 3 meV, on average.", "The bands have a gap of 9.22 eV, against a gap of 8.01 eV in r²SCAN with spin–orbit coupling.", "Within 0.3 eV of their top, the valence bands have maxima at the zone-boundary point k = (0.5, 0.5, 0.5) (one valley, shared by 2 bands), at the zone-boundary point k = (0.5, 0.5, 0) (one valley, 0.18 eV lower), at a point near k = (0, 0.17, 0.43) (2 valleys, with one spin, 0.26 eV lower), at a point near k = (0, 0.17, 0.43) (one valley, with one spin, 0.26 eV lower) and further off at other points. Here k is in the reciprocal axes of the conventional cell. Valleys with a barrier of under 15 meV between them count as one. Where the coupling parts the spins, a valley that is named for a point may lie beside it. Where two bands cross, the interpolation can make the crossing look like a valley.", "The sums count the calculated bands' states within 1.2 eV of the band edges, with BoltzTraP2's limit on the Fermi function's argument (fd._FD_XMAX) set to 60. For the second set, our script finds the mean squared velocity at each energy in bins of 0.005 meV, on up to eight randomly shifted k-meshes.", "BoltzTraP2 interpolated the bands from 648 k-points that symmetry leaves distinct, and misses further points near the edges by about 1 meV. The crystal's lattice planes lie up to 10.7 Å apart, so each k-point near a band edge was put on a line of 16 across the zone, at right angles to those planes. As a check, the sums were repeated with lines of half as many, and with a Fourier series that is smoother from one line to the next, each time with other random shifts. That changes the given tables of Seebeck coefficients and conductivities by 5% or less, with a coefficient's size taken as at least 86 μV/K and at most 500. Any that it changes by over 5%, or doesn't give, is null, as is an axis's coefficient wherever its conductivity is. So is any mass or power factor that rests on one, or itself changes by over 10%, or whose best doping isn't settled.", "The highest power factor is sought among the dopings of 10¹⁷ to 10²¹ per cm³ that give the coefficient the carriers' own sign, and leave the Fermi level within 0.5 eV of the gap. At 600 and 900 K it is still rising at one of those limits."]}, "run_times": {"this_property": ["r²SCAN+SOC single point with band energies, 10 runs (24 atoms, 60 k-points): from 20 s (bands at 11 k-points) to 2.1 min (bands at 100 k-points) on 16 vCPUs, summing to 10 min.", "Gaussian-process model of a hybrid's correction to the bands, 3 runs: 1 to 2 s each on 4 vCPUs (Intel Xeon), summing to 5 s.", "HSE06+SOC single point with band energies, 2 runs (24 atoms, 18 k-points, light settings): 2.6 min (bands at 12 k-points) and 3.0 min (bands at 18 k-points) on 16 vCPUs (AMD EPYC).", "BoltzTraP2, band interpolation and Boltzmann transport, 3 runs (24 atoms, 34 bands): from 69 s to 96 s (both of those: 648 irreducible k-points) on 4 vCPUs (AMD EPYC), summing to 4.0 min.", "BoltzTraP2, band interpolation and search for valleys (24 atoms, 34 bands, 151 irreducible k-points): 4 s on 4 vCPUs (AMD EPYC).", "Together these used 4.5 vCPU-hours."]}}